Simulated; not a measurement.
{"formula": "Na2Li3AuO4", "space_group": "C2/m", "property": "relaxed structure and formation energy", "method": {"name": "r²SCAN", "program": "our DFT code", "known_error": "On oxides and halides in our tests, it missed measured formation enthalpies by 0.07 eV per atom and volumes by 1% on average. Its competing phases and elements may have used any of our builds. Put on one zero, their energies agreed within 0.13 meV per atom in nine of ten, but about one magnetic run in fifty ended in another state."}, "notes": ["A learned potential took the relaxation's first steps, and DFT finished it. No distortion of lower symmetry was looked for, except any that an order of spins or orbitals brings, so the crystal may be unstable against one.", "The values with spin–orbit coupling rest on a further run, with no atom moved. All the others leave it out. In our tests on six compounds, our DFT code and VASP differed by 0.01 eV per atom on average in the coupling's effect on the formation energy.", "The hull is built from a list of measured and predicted phases of these elements, in the same method. Most of those were relaxed by a learned potential and then loosely by DFT, which in a few left the potential's cell as it was.", "In our tests the cohesive energies of 22 transition metals missed by 0.4 eV per atom on average, and a compound carries its elements' errors in proportion.", "A label such as Li1 counts that element's sites, in the structure's order.", "The formation energy is relative to bcc Na, bcc Li, fcc Au and O₂ molecules.", "Our list of phases has no other structure of this formula, so none was compared.", "In our tests on compounds of Rh, Ir, Pd, Pt or Au with oxygen or a halogen, the gap in r²SCAN was typically 30 to 50% narrower than HSE06's, which may itself be too wide."], "values": {"formation_energy_eV_per_atom": -1.49, "energy_above_hull_meV_per_atom": 24, "cohesive_energy_eV_per_atom": 3.66, "band_gap_eV": 2.46, "gap_is_direct": true, "least_direct_gap_eV": 2.46, "density_g_per_cm3": 4.62, "volume_Å3_per_atom": 11.77, "magnetic_order": "none", "formation_energy_with_spin_orbit_eV_per_atom": -1.501, "band_gap_with_spin_orbit_eV": 2.48, "least_direct_gap_with_spin_orbit_eV": 2.48, "dimensions_of_bonding": 3, "is_polar": false, "nearest_neighbours_Å": {"Li–O": 1.97, "Au–O": 2.01, "Na–O": 2.26}, "neighbours": {"Na": "4 O (2 at 2.26 and 2 at 2.29 Å) [NaO₄, with angles of 85, 91, 106 and 158°]", "Li1": "4 O at 2.06 Å [LiO₄ square, angles 85 to 95°]", "Li2": "4 O (2 at 1.97 and 2 at 2.02 Å) [LiO₄, with angles of 92, 100, 108 and 138°]", "Au": "4 O at 2.01 Å [AuO₄ square]", "O": "3 Li (1 at 1.97, 1 at 2.02 and 1 at 2.06 Å), 1 Au at 2.01 Å and 2 Na at 2.26 and 2.29 Å"}, "shortest_distances_of_other_pairs_Å": {"Li–Li": 2.56, "Na–Na": 2.75, "Na–Li": 2.75, "Li–Au": 2.79, "Na–Au": 3.16}, "lowest_mixture_of_other_formulas": [{"formula": "Na3AuO3", "space_group": "P4_2/mnm", "share_of_atoms": 0.467, "formation_energy_eV_per_atom": -1.205, "structure_is_from": "the Materials Project"}, {"formula": "Li5AuO4", "space_group": "C2/m", "share_of_atoms": 0.333, "formation_energy_eV_per_atom": -1.664, "structure_is_from": "the Materials Project"}, {"formula": "Li2O", "space_group": "Fm-3m", "share_of_atoms": 0.2, "formation_energy_eV_per_atom": -1.982, "structure_is_from": "the Materials Project"}], "energy_above_that_mixture_meV_per_atom": 24}, "structure": {"cell": {"a": 4.919, "b": 9.77, "c": 5.159, "beta": 108.22}, "sites": [["Na", "4g", 0, 0.3125, 0], ["Li", "2a", 0, 0, 0], ["Li", "4h", 0, 0.214, 0.5], ["Au", "2d", 0, 0.5, 0.5], ["O", "8j", 0.2299, 0.1422, 0.2788]], "relaxed_in": "r²SCAN", "before_relaxation": {"source": "a calculated one, made by putting other elements into a structure from the Materials Project or the Crystallography Open Database and relaxing it with the learned potential PET-OMat", "space_group": "C2/m", "cell": {"a": 5.027, "b": 9.885, "c": 5.22, "beta": 108.57}, "sites": [["Na", "4g", 0, 0.3147, 0], ["Li", "2a", 0, 0, 0], ["Li", "4h", 0, 0.2142, 0.5], ["Au", "2d", 0, 0.5, 0.5], ["O", "8j", 0.2302, 0.142, 0.279]]}}, "notes_on_the_results": {"notes": ["Through its 4 O, Na shares edges with 2 Na and 3 Li, and corners with 6 Li and 4 Au. Through its 4 O, Li1 shares edges with 2 Na and 2 Au, and corners with 4 Na and 8 Li (Li–O–Li 111 to 169°). Through its 4 O, Li2 shares edges with 2 Na, 2 Li and 1 Au, and corners with 4 Na, 4 Li (Li–O–Li 111 to 169°) and 2 Au. Through its 4 O, Au shares edges with 4 Li, and corners with 8 Na and 4 Li.", "No moments survive from a start with parallel spins.", "The band gap is direct, at the zone-boundary point k = (0, 1, 0.5). Here k is in the reciprocal axes of the conventional cell."]}, "run_times": {"relaxation_and_ground_state": ["The learned potential PET-MAD, first guess at the structure, which DFT may not use (10 atoms): 9 s on 4 vCPUs (AMD EPYC).", "Our DFT code, r²SCAN single point, 3 runs (10 atoms): from 3 s (48 k-points) to 8 s (320 k-points) on 4 vCPUs (AMD EPYC), summing to 17 s.", "Our DFT code, r²SCAN relaxation (10 atoms, 80 k-points, 6 steps): 7 s on 4 vCPUs (AMD EPYC).", "Our DFT code, r²SCAN single point with band energies (10 atoms, 80 k-points, bands at 196 k-points): 4 s on 16 vCPUs (AMD EPYC).", "Our DFT code, r²SCAN single point with band energies, 2 runs (10 atoms, 80 k-points): 7 s (bands at 24 k-points) and 8 s (bands at 51 k-points) on 4 vCPUs (Intel Xeon).", "Our DFT code, r²SCAN+SOC single point with band energies (10 atoms, 48 k-points, bands at 9 k-points): 7 s on 4 vCPUs (AMD EPYC).", "Together these used 4.7 vCPU-minutes."]}}